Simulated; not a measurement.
{"formula": "Cu4Zn2Ge", "space_group": "Cmmm", "property": "relaxed structure and formation energy", "method": {"name": "r²SCAN", "program": "dft", "known_error": "On alloys and other crystals with few anions or none in our tests, it missed measured formation enthalpies by 0.05 eV per atom and volumes by 1.5% on average. Its competing phases and elements may have used any of our builds. Put on one zero, their energies agreed within 0.13 meV per atom in nine of ten, but about one magnetic run in fifty ended in another state."}, "notes": ["A learned potential took the relaxation's first steps, and DFT finished it. No distortion of lower symmetry was looked for, except any that an order of spins or orbitals brings, so the crystal may be unstable against one.", "The hull is built from a list of measured and predicted phases of these elements, in the same method. Most of those were relaxed by a learned potential and then loosely by DFT, which in a few left the potential's cell as it was.", "In our tests the cohesive energies of 22 transition metals missed by 0.4 eV per atom on average, and a compound carries its elements' errors in proportion.", "The states at the Fermi level are averaged over about 0.1 eV.", "A label such as Cu1 counts that element's sites, in the structure's order.", "The formation energy is relative to fcc Cu, hcp Zn and diamond Ge.", "Our list of phases has no other structure of this formula, so none was compared."], "values": {"formation_energy_eV_per_atom": 0.057, "energy_above_hull_meV_per_atom": 132, "cohesive_energy_eV_per_atom": 3.14, "band_gap_eV": 0.0, "states_at_fermi_level_per_eV_per_atom": 0.29, "unenhanced_sommerfeld_coefficient_mJ_per_K2_per_mol_of_atoms": 0.69, "density_g_per_cm3": 8.11, "volume_Å3_per_atom": 13.39, "magnetic_order": "none", "dimensions_of_bonding": 3, "is_polar": false, "nearest_neighbours_Å": {"Cu–Cu": 2.5, "Cu–Ge": 2.51, "Cu–Zn": 2.52}, "neighbours": {"Cu1": "6 Cu (4 at 2.50 and 2 at 2.68 Å), 4 Zn at 2.53 Å and 2 Ge at 2.96 Å [cuboctahedron]", "Cu2": "6 Cu (4 at 2.50 and 2 at 2.68 Å), 2 Ge at 2.51 Å and 2 Zn at 2.52 Å", "Zn": "6 Cu (2 at 2.52 and 4 at 2.53 Å), 3 Zn (2 at 2.68 and 1 at 3.05 Å) and 2 Ge at 3.02 Å", "Ge": "8 Cu (4 at 2.51 and 4 at 2.96 Å), 2 Ge at 2.68 Å and 4 Zn at 3.02 Å"}, "lowest_mixture_of_other_formulas": [{"formula": "Cu3Zn", "space_group": "Pm-3m", "share_of_atoms": 0.662, "formation_energy_eV_per_atom": -0.076, "structure_is_by_analogy": true}, {"formula": "Cu5Zn8", "space_group": "I-43m", "share_of_atoms": 0.196, "formation_energy_eV_per_atom": -0.126, "structure_is_from": "the Materials Project"}, {"formula": "Ge", "share_of_atoms": 0.143}], "energy_above_that_mixture_meV_per_atom": 132}, "structure": {"cell": {"a": 8.273, "b": 8.463, "c": 2.677}, "sites": [["Cu", "4e", 0.25, 0.25, 0], ["Cu", "4h", 0.2571, 0, 0.5], ["Zn", "4j", 0, 0.3201, 0.5], ["Ge", "2a", 0, 0, 0]], "relaxed_in": "r²SCAN", "before_relaxation": {"source": "a calculated one from the Alexandria database", "space_group": "Cmmm", "cell": {"a": 8.437, "b": 8.572, "c": 2.703}, "sites": [["Cu", "4e", 0.25, 0.25, 0], ["Cu", "4h", 0.2572, 0, 0.5], ["Zn", "4j", 0, 0.3216, 0.5], ["Ge", "2a", 0, 0, 0]]}}, "notes_on_the_results": {"notes": ["No lower state came from starting with parallel spins."]}, "run_times": {"relaxation_and_ground_state": ["The learned potential PET-MAD, first guess at the structure, which DFT may not use (7 atoms): 22 s on 4 vCPUs (AMD EPYC).", "r²SCAN single point, 5 runs (7 atoms): from 9 s (324 k-points, light settings) to 20 s (864 k-points) on 4 vCPUs (Intel Xeon), summing to 69 s.", "r²SCAN relaxation (7 atoms, 400 k-points, 8 steps): 66 s on 4 vCPUs (Intel Xeon).", "r²SCAN relaxation (7 atoms, 864 k-points, 4 steps): 9 s on 16 vCPUs (Intel Xeon).", "r²SCAN single point with band energies (7 atoms, 450 k-points, bands at 385 k-points): 9 s on 16 vCPUs (Intel Xeon).", "Together these used 15 vCPU-minutes."]}}